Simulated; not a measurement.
{"formula": "TiRhPdCu", "space_group": "Pmmm", "property": "electron–phonon coupling and superconductivity", "method": {"name": "Harmonic phonons and their coupling to the electrons by linear response in r²SCAN, without spin–orbit coupling, and then the isotropic Eliashberg equations, with an assumed μ* of 0.13, the conventional value (arXiv:cond-mat/9604124), which we take at the phonons' root mean square energy", "program": "dft", "known_error": "In our tests on 39 superconductors it gave 0.3 to 5.5 times the measured transition temperature, and typically 1.3 times, on 20 its λ was typically 1.5 times the value inferred from experiment, and a few metals that hardly superconduct, or don't, got transitions of up to 12 K."}, "notes": ["The mesh of phonons stands for a supercell 12 Å wide. The electrons' smearing of 0.4 eV, with which the phonons were calculated, can hide a weak charge-density wave. For the sums over the Fermi surface, the phonons and their coupling were interpolated onto a much denser mesh.", "A transition temperature of zero means that none was found down to 0.1 K."], "caution": "Some of these results are doubtful; see the notes after them.", "values": {"electron_phonon_coupling_lambda": 0.09, "lambda_by_the_element_that_moves": {"Ti": 0.03, "Rh": 0.02, "Pd": 0.02, "Cu": 0.02}, "three_lowest_branches_share_of_lambda_percent": 21, "most_strongly_coupled_share_of_the_zone_that_gives_half_of_lambda_percent": 17, "superconducting_temperature_K": 0.0, "superconducting_temperature_at_other_mu_star_K": {"0.10": 0, "0.16": 0}, "superconducting_temperature_anisotropic_K": 0.0, "sommerfeld_coefficient_with_phonon_enhancement_mJ_per_K2_per_mol_of_formula_units": 1.9, "states_of_both_spins_at_fermi_level_per_eV_per_atom": 0.19, "plasma_energy_eV": 2.8, "root_mean_square_fermi_speed_1e6_m_per_s": 0.46, "coupling_weighted_logarithmic_mean_phonon_energy_meV": 21, "coupling_weighted_root_mean_square_phonon_energy_meV": 23, "lambda_times_mean_square_phonon_energy_meV2": 51, "phonon_energy_below_which_half_of_lambda_lies_meV": 23, "highest_phonon_energy_meV": 37}, "structure": {"cell": {"a": 3.496, "b": 3.842, "c": 4.078}, "sites": [["Ti", "1a", 0, 0, 0], ["Rh", "1f", 0.5, 0.5, 0], ["Pd", "1d", 0.5, 0, 0.5], ["Cu", "1g", 0, 0.5, 0.5]], "relaxed_in": "r²SCAN", "starting_structure": "a calculated one from the Alexandria database"}, "ground_state": {"method": "r²SCAN", "program": "dft", "energy_above_hull_meV_per_atom": 1, "magnetic_order": "none"}, "notes_on_the_results": {"notes": ["With an eighth of the points on the mesh for the Fermi surface, λ comes out within 1%. The full mesh's density of states is within 3% of the converged one. The phonons' own mesh wasn't refined. At q = (0, 0, 0.5), q = (0, 0.5, 0), q = (0, 0.5, 0.5), q = (0.5, 0, 0.5), q = (0.5, 0.5, 0) and q = (0.5, 0.5, 0.5) in the reciprocal axes of the cell that is given, where a distortion would double the primitive cell, the phonons are merely interpolated, so an instability there could be missed."]}, "run_times": {"this_property": ["r²SCAN single point (4 atoms, 160 k-points): 5 s on 4 vCPUs (Intel Xeon).", "r²SCAN relaxation (4 atoms, 672 k-points, 4 steps): 13 s on 4 vCPUs (Intel Xeon).", "r²SCAN relaxation (4 atoms, 3,900 k-points, 4 steps): 18 s on 16 vCPUs (Intel Xeon).", "r²SCAN DFPT electron–phonon coupling with its ground state, Boltzmann resistivity and Eliashberg equations (4 atoms, 972 k-points, 36-point q-mesh, 18,432-point fine k- and q-mesh): 4.9 min on 60 vCPUs (AMD EPYC).", "Together these used 5.0 vCPU-hours."]}}